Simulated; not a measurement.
{"formula": "Y2Pt2Au", "space_group": "P4/mbm", "property": "electric field gradients and quadrupole couplings", "method": {"name": "r²SCAN", "program": "dft", "known_error": "These runs use's own PAW data, which differ from the ground state's."}, "notes": ["The gradients are for atoms at rest. Vzz is the tensor's principal value of largest size. A coupling is the size of eQVzz/h, for the isotope's tabulated quadrupole moment Q (Stone, IAEA, INDC(NDS)-0833, 2021).", "Spin–orbit coupling is left out, which can move the gradients at and beside Pt and Au. In our tests it moved some heavy elements' by next to nothing, and Bi's in Bi₂Se₃ by over half.", "We haven't compared a gradient at Pt with measurement, so the known error doesn't cover it."], "caution": "Some of these results are doubtful; see the notes after them.", "values": {"sites": {"Y": {"Vzz_1e21_V_per_m2": 6.0, "asymmetry": 0.35}, "Pt": {"Vzz_1e21_V_per_m2": 24.6, "asymmetry": 0.22}, "Au": {"Vzz_1e21_V_per_m2": 27.7, "asymmetry": 0.0, "Vzz_axis": "along c", "isotope": "197Au", "quadrupole_coupling_size_MHz": 367, "highest_NQR_line_MHz": 183}}}, "structure": {"cell": {"a": 7.601, "c": 3.672}, "sites": [["Y", "4g", 0.1702, 0.6702, 0], ["Pt", "4h", 0.3686, 0.8686, 0.5], ["Au", "2b", 0, 0, 0.5]], "relaxed_in": "r²SCAN", "starting_structure": "a calculated one from the Alexandria database"}, "ground_state": {"method": "r²SCAN", "program": "dft", "energy_above_hull_meV_per_atom": 17, "magnetic_order": "none"}, "notes_on_the_results": {"notes": ["By Löwdin's projections in the DFT code, Au's d orbitals hold 9.70 electrons, and dxy + dx²−y² − (dxz + dyz)/2 − dz² is −0.03, with z along the axis of Vzz. These counts move charge from anions to cations, so they compare only between sites with like neighbours, and to about 0.03 electron. A positive imbalance makes Vzz more positive, but uneven p orbitals, which aren't counted, often outweigh it.", "The gradient at Pt is what is left of large parts that cancel.", "The gradient at Au is less sure than the known error says. Those of linear gold(I) were 11 to 38% too small, and those of square-planar gold(III) up to 1.9 mm/s off, most of all where the measured one is near zero.", "At Y and Pt, a coarser mesh of k-points may change the gradient by up to a quarter, or by 0.04 × 10²¹ V/m² where it is small."]}, "run_times": {"this_property": ["r²SCAN single point with electric field gradients (10 atoms, 1,944 k-points): 2.8 min on 4 vCPUs (Intel Xeon).", "r²SCAN single point with electric field gradients on a coarser k-mesh as a check (10 atoms, 882 k-points): 2.0 min on 4 vCPUs (Intel Xeon).", "r²SCAN single point (10 atoms, 400 k-points): 32 s on 4 vCPUs (AMD EPYC).", "Together these used 21 vCPU-minutes."]}}